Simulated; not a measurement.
{"formula": "ScAgBi2", "space_group": "P4/mmm", "property": "relaxed structure and formation energy", "method": {"name": "r²SCAN", "program": "dft", "known_error": "On compounds other than oxides and halides in our tests, it missed measured formation enthalpies by 0.06 eV per atom and volumes by 1.6% on average. Its competing phases and elements may have used any of our builds. Put on one zero, their energies agreed within 0.13 meV per atom in nine of ten, but about one magnetic run in fifty ended in another state."}, "notes": ["A learned potential took the relaxation's first steps, and DFT finished it. No distortion of lower symmetry was looked for, except any that an order of spins or orbitals brings, so the crystal may be unstable against one.", "The values with spin–orbit coupling rest on a further run, with no atom moved. All the others leave it out. In our tests on four compounds of Pb, formation energies lay 0.12 eV per atom below measured enthalpies on average without the coupling, and 0.03 below with it.", "The hull is built from a list of measured and predicted phases of these elements, in the same method. Most of those were relaxed by a learned potential and then loosely by DFT, which in a few left the potential's cell as it was.", "In our tests the cohesive energies of 22 transition metals missed by 0.4 eV per atom on average, and a compound carries its elements' errors in proportion.", "Without spin–orbit coupling, which lowers free atoms of Tl, Pb, Bi and Po, the cohesive energy is too high.", "The states at the Fermi level are averaged over about 0.1 eV.", "The formation energy is relative to hcp Sc (ferromagnetic in r²SCAN, unlike the real metal; the moments lower that metal by about 40 meV per Sc atom), fcc Ag and rhombohedral Bi.", "Our list of phases has no other structure of this formula, so none was compared."], "structure": {"cell": {"a": 4.926, "c": 4.032}, "sites": [["Sc", "1a", 0, 0, 0], ["Ag", "1c", 0.5, 0.5, 0], ["Bi", "2e", 0, 0.5, 0.5]], "relaxed_in": "r²SCAN", "before_relaxation": {"source": "a calculated one from the Alexandria database", "space_group": "P4/mmm", "cell": {"a": 4.947, "c": 4.063}, "sites": [["Sc", "1a", 0, 0, 0], ["Ag", "1c", 0.5, 0.5, 0], ["Bi", "2e", 0, 0.5, 0.5]]}}, "values": {"formation_energy_eV_per_atom": -0.237, "energy_above_hull_meV_per_atom": 188, "cohesive_energy_eV_per_atom": 3.1, "band_gap_eV": 0.0, "states_at_fermi_level_per_eV_per_atom": 0.54, "unenhanced_sommerfeld_coefficient_mJ_per_K2_per_mol_of_atoms": 1.26, "density_g_per_cm3": 9.69, "volume_Å3_per_atom": 24.46, "magnetic_order": "none", "formation_energy_with_spin_orbit_eV_per_atom": -0.208, "band_gap_with_spin_orbit_eV": 0.0, "states_at_fermi_level_with_spin_orbit_per_eV_per_atom": 0.6, "dimensions_of_bonding": 3, "is_polar": false, "nearest_neighbours_Å": {"Ag–Bi": 3.18, "Sc–Bi": 3.18}, "neighbours": {"Sc": "8 Bi at 3.18 Å and 4 Ag at 3.48 Å [cuboctahedron]", "Ag": "8 Bi at 3.18 Å and 4 Sc at 3.48 Å [cuboctahedron]", "Bi": "4 Sc at 3.18 Å, 4 Ag at 3.18 Å and 4 Bi at 3.48 Å [cuboctahedron]"}, "lowest_mixture_of_other_formulas": [{"formula": "ScBi", "space_group": "P6_3/mmc", "share_of_atoms": 0.5, "formation_energy_eV_per_atom": -0.85, "structure_is_from": "our own calculations"}, {"formula": "Ag", "share_of_atoms": 0.25}, {"formula": "Bi", "share_of_atoms": 0.25}], "energy_above_that_mixture_meV_per_atom": 188}, "notes_on_the_results": {"notes": ["No lower state came from starting with parallel or opposed spins."]}, "run_times": {"relaxation_and_ground_state": ["The learned potential PET-MAD, first guess at the structure, which DFT may not use (4 atoms): 15 s on 4 vCPUs (Intel Xeon).", "r²SCAN single point, 12 runs: from 6 s (4 atoms, 384 k-points, light settings) to 21 s (8 atoms, 192 k-points, spin-polarised, light settings) on 4 vCPUs (Intel Xeon), summing to 2.5 min.", "r²SCAN relaxation (4 atoms, 384 k-points, 5 steps): 16 s on 4 vCPUs (Intel Xeon).", "r²SCAN relaxation (4 atoms, 2,178 k-points, 4 steps): 5 s on 16 vCPUs (AMD EPYC).", "r²SCAN single point with band energies (4 atoms, 432 k-points, bands at 205 k-points): 15 s on 4 vCPUs (Intel Xeon).", "r²SCAN single point with density of states (4 atoms, 1,372 k-points): 21 s on 4 vCPUs (Intel Xeon).", "r²SCAN+SOC single point with density of states (4 atoms, 1,372 k-points): 20 s on 16 vCPUs (Intel Xeon).", "Together these used 21 vCPU-minutes."]}}